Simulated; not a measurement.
{"formula": "Cs6Cr2O7", "space_group": "P2_1/c", "property": "electric field gradients and quadrupole couplings", "method": {"name": "r²SCAN+U (U = 1 eV on Cr)", "program": "dft", "known_error": "In our tests on 74 crystals, none a known magnet or with a U, 83 quadrupole couplings lay typically 10% from the measured ones, but small ones can be far off, and in four salts with nearly degenerate d orbitals Fe's Mössbauer splittings were mostly 1.6 to 3 times too large."}, "notes": ["The gradients are for atoms at rest. Vzz is the tensor's principal value of largest size. A coupling is the size of eQVzz/h, for the isotope's tabulated quadrupole moment Q (Stone, IAEA, INDC(NDS)-0833, 2021). A site's number counts its element's sites in the structure's order.", "The gradients are those of the magnetic state, whose order, uneven filling of the orbitals or slight distortion can give a site a gradient or an asymmetry that the structure's symmetry forbids. Where it makes a site's atoms differ, the largest is given. An NQR line leaves out the hyperfine field of that order, which would split it.", "The remaining notes are on the crystal's structure and ground state.", "In our tests on oxides, the gap in r²SCAN with a U missed measured ones by 0.5 eV on average, and was about as often too wide as too narrow.", "r²SCAN+U can choose the wrong magnetic order, or give one to a crystal that really has none."], "caution": "Some of these results are doubtful; see the notes after them.", "structure": {"cell": {"a": 7.238, "b": 9.807, "c": 12.167, "beta": 125.62}, "sites": [["Cs", "4e", 0.0993, 0.215, 0.2204], ["Cs", "4e", 0.2967, 0.5263, 0.0494], ["Cs", "4e", 0.4595, 0.145, 0.0846], ["Cr", "4e", 0.1719, 0.6331, 0.6274], ["O", "2a", 0, 0, 0], ["O", "4e", 0.0012, 0.7189, 0.0687], ["O", "4e", 0.2313, 0.5828, 0.7835], ["O", "4e", 0.4228, 0.6598, 0.6386]], "relaxed_in": "r²SCAN+U (U = 1 eV on Cr)", "starting_structure": "a calculated one from the Materials Project"}, "values": {"sites": {"Cs1": {"Vzz_1e21_V_per_m2": -8.92, "asymmetry": 0.84, "isotope": "133Cs", "quadrupole_coupling_size_MHz": 0.74, "highest_NQR_line_MHz": 0.147}, "Cs2": {"Vzz_1e21_V_per_m2": 5.85, "asymmetry": 0.97, "isotope": "133Cs", "quadrupole_coupling_size_MHz": 0.485, "highest_NQR_line_MHz": 0.093}, "Cs3": {"Vzz_1e21_V_per_m2": -8.6, "asymmetry": 0.69, "isotope": "133Cs", "quadrupole_coupling_size_MHz": 0.713, "highest_NQR_line_MHz": 0.145}, "Cr": {"Vzz_1e21_V_per_m2": -0.42, "asymmetry": 0.43, "isotope": "53Cr", "quadrupole_coupling_size_MHz": 1.54, "highest_NQR_line_MHz": 0.791}, "O1": {"Vzz_1e21_V_per_m2": 6.67, "asymmetry": 0.02, "Vzz_axis": "towards a neighbouring Cr", "isotope": "17O", "quadrupole_coupling_size_MHz": 4.13, "highest_NQR_line_MHz": 1.24}, "O2": {"Vzz_1e21_V_per_m2": 3.85, "asymmetry": 0.08, "Vzz_axis": "towards a neighbouring Cr", "isotope": "17O", "quadrupole_coupling_size_MHz": 2.38, "highest_NQR_line_MHz": 0.714}, "O3": {"Vzz_1e21_V_per_m2": 3.75, "asymmetry": 0.12, "Vzz_axis": "towards a neighbouring Cr", "isotope": "17O", "quadrupole_coupling_size_MHz": 2.32, "highest_NQR_line_MHz": 0.695}, "O4": {"Vzz_1e21_V_per_m2": 3.19, "asymmetry": 0.41, "Vzz_axis": "towards a neighbouring Cr", "isotope": "17O", "quadrupole_coupling_size_MHz": 1.97, "highest_NQR_line_MHz": 0.575}}}, "ground_state": {"method": "r²SCAN+U", "program": "dft", "energy_above_hull_meV_per_atom": 0, "magnetic_order": "antiferromagnetic"}, "notes_on_the_results": {"notes": ["By Löwdin's projections, O1's p orbital along the axis of Vzz holds 1.54 electrons, and the two across it 1.72 each on average; O2's p orbital along the axis of Vzz holds 1.54 electrons, and the two across it 1.67 each on average; O3's p orbital along the axis of Vzz holds 1.54 electrons, and the two across it 1.67 each on average. These counts move charge from anions to cations, so they compare only between sites with like neighbours, and to about 0.03 electron. In our tests an imbalance of under 0.2 electron followed the gradient poorly.", "Where the asymmetry is near 1, Vzz's sign and axis say little.", "The remaining notes are on the crystal's structure and ground state.", "The electrons with a U may settle in several states, and this is the lowest that a search found in this cell."]}, "run_times": {"this_property": ["r²SCAN+U single point with electric field gradients (30 atoms, 54 k-points, spin-polarised): 1.7 min on 16 vCPUs (AMD EPYC).", "r²SCAN+U single point (30 atoms, 54 k-points, spin-polarised): 2.0 min on 16 vCPUs (AMD EPYC).", "Together these used 59 vCPU-minutes."]}}